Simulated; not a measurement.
{"formula": "CrZrTiO6", "space_group": "P4_2nm", "property": "electric field gradients and quadrupole couplings", "method": {"name": "r²SCAN+U (U = 1 eV on Cr and 1.4 eV on Ti)", "program": "dft", "known_error": "In our tests on 74 crystals, none a known magnet or with a U, 83 quadrupole couplings lay typically 10% from the measured ones, but small ones can be far off, and in four salts with nearly degenerate d orbitals Fe's Mössbauer splittings were mostly 1.6 to 3 times too large."}, "notes": ["The gradients are for atoms at rest. Vzz is the tensor's principal value of largest size. A coupling is the size of eQVzz/h, for the isotope's tabulated quadrupole moment Q (Stone, IAEA, INDC(NDS)-0833, 2021). A site's number counts its element's sites in the structure's order.", "The gradients are those of the magnetic state, whose order, uneven filling of the orbitals or slight distortion can give a site a gradient or an asymmetry that the structure's symmetry forbids. Where it makes a site's atoms differ, the largest is given. An NQR line leaves out the hyperfine field of that order, which would split it.", "The remaining notes are on the crystal's structure and ground state.", "r²SCAN+U can choose the wrong magnetic order, or give one to a crystal that really has none."], "caution": "The crystal's structure or ground state is in some doubt; see the notes after the results.", "values": {"sites": {"Cr": {"Vzz_1e21_V_per_m2": -8.58, "asymmetry": 0.23, "isotope": "53Cr", "quadrupole_coupling_size_MHz": 31.1, "highest_NQR_line_MHz": 15.7}, "Zr": {"Vzz_1e21_V_per_m2": 7.68, "asymmetry": 0.16, "isotope": "91Zr", "quadrupole_coupling_size_MHz": 32.7, "highest_NQR_line_MHz": 9.75}, "Ti": {"Vzz_1e21_V_per_m2": 2.6, "asymmetry": 0.16, "Vzz_axis": "at right angles to c", "isotope": "49Ti", "quadrupole_coupling_size_MHz": 15.5, "highest_NQR_line_MHz": 3.32}, "O1": {"Vzz_1e21_V_per_m2": 3.5, "asymmetry": 0.5, "isotope": "17O", "quadrupole_coupling_size_MHz": 2.17, "highest_NQR_line_MHz": 0.623}, "O2": {"Vzz_1e21_V_per_m2": 4.88, "asymmetry": 0.44, "isotope": "17O", "quadrupole_coupling_size_MHz": 3.02, "highest_NQR_line_MHz": 0.875}, "O3": {"Vzz_1e21_V_per_m2": 4.53, "asymmetry": 0.18, "isotope": "17O", "quadrupole_coupling_size_MHz": 2.8, "highest_NQR_line_MHz": 0.835}}}, "structure": {"cell": {"a": 4.625, "c": 9.162}, "sites": [["Cr", "2a", 0, 0, 0], ["Zr", "2a", 0, 0, 0.3304], ["Ti", "2a", 0, 0, 0.669], ["O", "4c", 0.1846, 0.1846, 0.8356], ["O", "4c", 0.202, 0.202, 0.1551], ["O", "4c", 0.2088, 0.2088, 0.5076]], "relaxed_in": "r²SCAN+U (U = 1 eV on Cr and 1.4 eV on Ti)", "starting_structure": "a calculated one from the Alexandria database"}, "ground_state": {"method": "r²SCAN+U", "program": "dft", "energy_above_hull_meV_per_atom": 103, "magnetic_order": "ferromagnetic"}, "notes_on_the_results": {"notes": ["The remaining notes are on the crystal's structure and ground state.", "The electrons with a U may settle in several states, and this is the lowest that a search found in this cell.", "In our tests on oxides of tetravalent or pentavalent Cr, so narrow a gap in r²SCAN with a U was typically a quarter of HSE06's. So it may be several times too narrow, though the only one that we could set against measurement was too wide."]}, "run_times": {"this_property": ["r²SCAN+U single point with electric field gradients (18 atoms, 196 k-points, spin-polarised): 60 s on 4 vCPUs (AMD EPYC)."]}}